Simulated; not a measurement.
{"formula": "Y3NiZn2", "space_group": "Pnma", "property": "electric field gradients and quadrupole couplings", "method": {"name": "r²SCAN", "program": "our DFT code", "known_error": "In our tests on 74 crystals, 83 quadrupole couplings of various elements lay typically 10% from the measured ones, and within 25% four times in five, though small ones can be far off."}, "notes": ["The gradients are for atoms at rest. Vzz is the tensor's principal value of largest size. A coupling is the size of eQVzz/h, for the isotope's tabulated quadrupole moment Q (Stone, IAEA, INDC(NDS)-0833, 2021). A site's number counts its element's sites in the structure's order.", "The gradient at Ni is less sure than the known error says. In our repeats of gradients over 0.3 × 10²¹ V/m² that passed our other checks, our DFT code's and VASP's sizes differed by over a quarter at 17 of 48 sites of Ni and 12 of 44 of Ir, against 4% of all others."], "caution": "Some of these results are doubtful; see the notes after them.", "values": {"sites": {"Y1": {"Vzz_1e21_V_per_m2": 2.91, "asymmetry": 0.62}, "Y2": {"Vzz_1e21_V_per_m2": 5.8, "asymmetry": 0.67}, "Y3": {"Vzz_1e21_V_per_m2": 6.4, "asymmetry": 0.05}, "Ni": {"Vzz_1e21_V_per_m2": 5.35, "asymmetry": 0.9, "isotope": "61Ni", "quadrupole_coupling_size_MHz": 21.0, "highest_NQR_line_MHz": 11.8}, "Zn1": {"Vzz_1e21_V_per_m2": -4.51, "asymmetry": 0.62, "Vzz_axis": "towards a neighbouring Ni", "isotope": "67Zn", "quadrupole_coupling_size_MHz": 13.3, "highest_NQR_line_MHz": 3.75}, "Zn2": {"Vzz_1e21_V_per_m2": 5.37, "asymmetry": 0.49, "Vzz_axis": "at 84° to its shortest bond (to Ni)", "isotope": "67Zn", "quadrupole_coupling_size_MHz": 15.8, "highest_NQR_line_MHz": 4.56}}}, "structure": {"cell": {"a": 11.976, "b": 4.501, "c": 9.907}, "sites": [["Y", "4c", 0.0578, 0.25, 0.1119], ["Y", "4c", 0.2401, 0.25, 0.7871], ["Y", "4c", 0.3949, 0.25, 0.0662], ["Ni", "4c", 0.1195, 0.25, 0.3729], ["Zn", "4c", 0.2996, 0.25, 0.4877], ["Zn", "4c", 0.4872, 0.25, 0.7915]], "relaxed_in": "r²SCAN", "starting_structure": "a calculated one from the Alexandria database"}, "ground_state": {"method": "r²SCAN", "program": "our DFT code", "energy_above_hull_meV_per_atom": 28, "magnetic_order": "none"}, "notes_on_the_results": {"notes": ["At Y1, Y2, Y3 and Ni, a coarser mesh of k-points may change the gradient by up to a quarter, or by 0.04 × 10²¹ V/m² where it is small.", "Where the asymmetry is near 1, Vzz's sign and axis say little."]}, "run_times": {"this_property": ["Our DFT code, r²SCAN single point with electric field gradients, 2 runs (24 atoms): 39 s (192 k-points) and 69 s (360 k-points) on 16 vCPUs (Intel Xeon)."]}}